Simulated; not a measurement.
{"formula": "Bi", "space_group": "Cmcm", "property": "orbital make-up of the electronic states", "method": {"name": "r²SCAN+rVV10, with Löwdin's projections of the states", "program": "our DFT code", "known_error": "In our tests on 61 crystals, our DFT code and VASP agreed within 0.05 eV on a centre and 1 point on a share nine times in ten, but another choice of orbitals often changes a share by 10 to 60% of itself, and typically moves a centre by 0.1 eV, or by 0.3 for an early metal's d and 0.7 for a metal's p."}, "notes": ["Our DFT code projects the states on free atoms' orbitals, made orthogonal by Löwdin's method, and our own script averages over energy, so counts and shares are approximate.", "A shell's centre is the mean energy of the middle 80% of its filled states, over all its element's atoms, and its marks are the means around their 10% and 90% points. Its count includes its share of the bonds, so a formally empty shell has one too.", "Energies are from the Fermi level, and states are counted down to −17 eV. A shell may have gaps between its marks, so its centre is a mean and needn't be a level. Weight in a distant band can pull a mark far out, and the centre too.", "Densities of states are of both spins, and are converged to about 5%, except beside narrow peaks and in dips. Those at the Fermi level are averaged over about 0.1 eV, so beside a steep edge they take in its tail.", "The rest of the states lies in shells that aren't named, such as most elements' outer s, or in no orbital, as between the atoms.", "These states are calculated without spin–orbit coupling, which would split Bi 6p."], "caution": "The crystal's structure or ground state is in some doubt; see the notes after the results.", "values": {"filled_shells": {"Bi 6s": {"electrons_per_atom": 1.9, "centre_eV": -10.71, "lower_mark_eV": -12.6, "upper_mark_eV": -6.3}, "Bi 6p": {"electrons_per_atom": 3.1, "centre_eV": -2.5, "lower_mark_eV": -7.0, "upper_mark_eV": -0.6}}, "states_at_the_fermi_level_per_eV_per_atom": 0.37, "mean_states_per_eV_per_atom_in_ranges_from_the_fermi_level": {"−1.5 to 0 eV": 0.66, "−0.3 to 0 eV": 0.46, "0 to 0.3 eV": 0.31, "0 to 1.5 eV": 0.44}, "shares_at_the_fermi_level_percent": {"Bi 6p": 89, "Bi 6s": 9, "the rest": 2}, "states_at_the_fermi_level_per_eV_per_atom_of_its_element": {"Bi 6s": 0.032, "Bi 6p": 0.33}}, "structure": {"cell": {"a": 4.546, "b": 12.866, "c": 4.603}, "sites": [["Bi", "4c", 0, 0.1166, 0.25], ["Bi", "4c", 0, 0.354, 0.25]], "relaxed_in": "r²SCAN+rVV10", "starting_structure": "a calculated one from the Open Quantum Materials Database"}, "ground_state": {"method": "r²SCAN+rVV10", "program": "our DFT code", "energy_above_hull_meV_per_atom": 75, "magnetic_order": "none"}, "notes_on_the_results": {"notes": ["Within 1.5 eV of the Fermi level the density of states, per eV and atom and averaged over about 0.1 eV, is highest (0.91) at −1.30 eV. Within 1.5 eV of the Fermi level it is lowest (0.28) at +0.10 eV.", "The remaining notes are on the crystal's structure and ground state.", "Another structure of this formula, a measured one (COD 9009658) in space group R-3m, lies 75 meV per atom below the crystal.", "Spin–orbit coupling takes the ground state's density of states at the Fermi level from 0.37 to 0.45 per eV per atom."]}, "run_times": {"this_property": ["Our DFT code, r²SCAN+rVV10 single point with density of states (4 atoms, 8×8×8 k-mesh, 3,150-point k-mesh for the density of states): 19 s on 16 vCPUs (Intel Xeon)."]}}